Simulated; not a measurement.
{"formula": "Cu2HgSiTe3S", "space_group": "Cm", "property": "electronic permittivity and Born charges", "method": {"name": "HSE06 perturbation theory, with the ions held, on the structure from r²SCAN+rVV10", "program": "dft", "known_error": "In our tests of HSE06 on 19 crystals without moments, the electronic permittivity was typically 2% from the measured one, and at worst 35% too low."}, "notes": ["The structure's stability wasn't tested in HSE06.", "The values leave out spin–orbit coupling.", "The remaining notes are on the crystal's structure and ground state.", "r²SCAN+rVV10 puts Cu's and Ag's filled d levels too high, so such a compound's gap is typically 0.6 to 1.1 eV too narrow, and can close."], "caution": "Some of these results are doubtful; see the notes after them.", "values": {"electronic_permittivity": null, "refractive_index": null, "principal_refractive_indices": null, "birefringence": null, "reflectance_below_the_gap": null, "electronic_polarisability_Å3_per_formula_unit": null, "electronic_permittivity_tensor": null, "born_charges_e": null}, "structure": {"cell": {"a": 8.411, "b": 8.466, "c": 7.002, "beta": 125.91}, "sites": [["Cu", "4b", 0, 0.2233, 0], ["Hg", "2a", 0.5018, 0, 0.4775], ["Si", "2a", 0.0093, 0, 0.455], ["Te", "2a", 0.6353, 0, 0.1895], ["Te", "4b", 0.1296, 0.2261, 0.7465], ["S", "2a", 0.0992, 0, 0.2227]], "relaxed_in": "r²SCAN+rVV10", "starting_structure": "a calculated one from the Open Quantum Materials Database"}, "ground_state": {"method": "r²SCAN+rVV10", "program": "dft", "energy_above_hull_meV_per_atom": 45, "magnetic_order": "none"}, "notes_on_the_results": {"notes": ["The numbers that follow are only as calculated, and are too unsure to count as results. The response to a field didn't converge with the k-points of our usual mesh, and no finer one was run.", "Electronic permittivity ε∞, with the ions held: 9.79 along b, and from 8.38 to 8.68 in the plane of a and c, with a mean of 8.95. Well below the gap and above the vibrations, the mean gives a refractive index of 2.991, and the birefringence is 0.235.", "Born charges in e, as means over directions: Cu +0.86, Hg +2.72 (principal values +2.09, +2.96 and +3.13), Si +2.42, Te1 −1.48 (principal values −2.19, −1.15 and −1.10), Te2 −1.48 (principal values −2.27, −1.39 and −0.76), S −2.42 (principal values −3.53, −2.10 and −1.65).", "Where the gap without exact exchange is narrow or closed, as it is here, HSE06's electronic permittivity can be far off."]}, "run_times": {"this_property": ["HSE06 single point (8 atoms, 36 k-points): 29 s on 16 vCPUs (AMD EPYC).", "HSE06 DFPT permittivity and Born charges with their ground state (8 atoms, 36 k-points): 18 min on 16 vCPUs (AMD EPYC).", "Together these used 5.0 vCPU-hours."]}}